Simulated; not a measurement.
{"formula": "W3Te2Se4", "space_group": "P-6m2", "property": "Bader charges", "method": {"name": "r²SCAN+rVV10, with Bader's analysis of the density", "program": "our DFT code", "known_error": "In our tests on over 100 crystals, our DFT code's and VASP's mean charges of an element differed by 0.01 e in the median, and by about 0.3 e at most, in perchlorates, where our DFT code's match a calculation with all the electrons."}, "notes": ["Sites are numbered by element in the order of the structure's list, and are given only where an element's atoms differ by 0.05 e or more.", "A Bader charge is not an oxidation state: in a salt it's usually smaller, and in an alloy it also counts how the atoms share the space.", "Our own script averages the atoms' charges, and gives any maximum of the density on a bond between two like atoms of a non-metal or metalloid to those atoms.", "The values leave out spin–orbit coupling.", "The remaining notes are on the crystal's structure and ground state.", "Without spin–orbit coupling, a narrow gap in r²SCAN+rVV10 of a compound of Sb, Te, Hg or Tl can be too wide as well as too narrow.", "With spin–orbit coupling a gap in r²SCAN+rVV10 is usually too narrow, so it needn't be nearer the real one than the gap without."], "structure": {"cell": {"a": 3.373, "c": 20.91}, "sites": [["W", "1a", 0, 0, 0], ["W", "2h", "1/3", "2/3", 0.3295], ["Te", "2h", "1/3", "2/3", 0.0893], ["Se", "2g", 0, 0, 0.251], ["Se", "2g", 0, 0, 0.4079]], "relaxed_in": "r²SCAN+rVV10", "starting_structure": "a calculated one from the Alexandria database"}, "values": {"mean_charges_e": {"W": 1.02, "Te": -0.32, "Se": -0.6}, "charges_of_unlike_sites_e": {"W1": 0.67, "W2": 1.2}, "mean_basin_volumes_Å3": {"W": 15.1, "Te": 28.0, "Se": 26.2}}, "ground_state": {"method": "r²SCAN+rVV10", "program": "our DFT code", "energy_above_hull_meV_per_atom": 50, "magnetic_order": "none"}, "run_times": {"this_property": ["Our DFT code, r²SCAN+rVV10 single point with Bader charges (9 atoms, 242 k-points): 40 s on 4 vCPUs (AMD EPYC)."]}}